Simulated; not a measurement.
{"defect": "a regular O atom, as a place where a carrier may trap itself", "place": "6.4 Å into the amorphous InGaZnO₄ from interface 1, amorphous InGaZnO₄ under amorphous Al₂O₃", "stack": "amorphous Al₂O₃ on amorphous InGaZnO₄", "series": ["regular sites of one stack as traps, in a stack of amorphous Al₂O₃ on amorphous InGaZnO₄"], "model": "The clean cell has 270 atoms and is 11.0 × 11.0 Å in the plane. It repeats 14 Å of amorphous InGaZnO₄ and 11 Å of amorphous Al₂O₃, with no vacuum. The periodic stack has 14 Å of amorphous InGaZnO₄ and 11 Å of amorphous Al₂O₃, with two abrupt interfaces and no hydrogen. Both glasses were melted and quenched together, with walls to keep their cations from mixing, on the learned potential NEP89, and then annealed on the learned potential PET-MAD, while a restraint kept the layers from polarising along the normal. This one was chosen from 8 that r²SCAN relaxed, by their energies, gaps, built-in fields and odd coordinations. r²SCAN aged it by keeping whichever of 630 local disturbances lowered it, and relaxed its atoms and its period at a fixed area. The disorder of so small a cell leaves a built-in field of about 0.4 V/nm in the amorphous InGaZnO₄, in r²SCAN. It is one model of many possible local structures.", "method": "Plane-wave PAW DFT in our DFT code, with waves that fade out about a cutoff of 510 eV and end at 561, the one k-point (¼, ¼, ¼) and 0.01 eV of Gaussian smearing. The meta-GGA r²SCAN and the screened hybrid HSE06 each relaxed all the atoms, at a fixed lattice. The learned potential PET-MAD, which knows no charge, relaxed 40 starts near this site and proposed 8 forms. Rough neutral single points, and then the relaxed states' orbitals, suggested which charges could be stable with the Fermi level between about 0.0 and 2.9 eV on HSE06's scale below. No charge past ±4 was tried, nor past ±2 in a cell that differs from the clean one only by an O atom or an added H. r²SCAN relaxed the likeliest forms, and some that were built by rule, with the charge +2, +1 or 0. In each charge that it held, it also relaxed any new form among the lowest two that another learned potential found from those forms and 32 or more distortions. That search had two rounds, whose starts and forms are counted together, repeats included. The second had more and other distortions, and handed up to twice as many forms to r²SCAN. HSE06 relaxed the lowest of them and further starts, with the charge +1 or 0. Each charge's lowest state was then solved again, in every functional, with a free spin and a search for lower electronic states. A charge counts only if it stays at the defect. Its periodic images are removed by this study's own solution of Komsa and Pasquarello's model, with a Gaussian charge and a fitted dipole between layers of calculated permittivity, lined up at the far atoms. As a check, HSE06 relaxed each state again in a cell of twice the area, without that search. A layer's band edges are calculated apart, in the same functional on a k-mesh, and lined up by the potential at its inner atoms. They are the bulk material's, and lack a thin layer's confinement, though a monolayer's are those of the lone sheet. A crystal's have r²SCAN's shift from spin–orbit coupling, which nothing else has, and a glass's lie in the tails of its bands. No energy has vibrations or temperature.", "known_errors": "Against 10 measured levels of dangling bonds at Si and SiC under SiO₂, HSE06 was 0.58 eV off on average (28% of the gap). That failed our check, as it did no better between like cases than predicting no change. On Si its +1/0 levels were on average 0.31 eV too low (28%), and its 0/−1 levels 0.13 eV too high (12%). On SiC those of a C adatom over a second-layer C, which may not be the measured centre, were 2.01 eV too high (62%). Against 46 measured levels of main-group defects in bulk crystals, placed in the middle of such stacks' channels, HSE06 gave a value for 43, and was 0.13 eV off on average (7% of the gap). That missed our marks, but beat predicting no change between like cases. Against 24 measured levels of transition metals placed likewise, HSE06 was 0.18 eV off on average (13% of the gap). That passed our check. Against 9 measured levels in insulators, which are less surely assigned, HSE06 gave a value for 7, and was 0.54 eV off on average (8% of the insulator's calculated gap), mostly too low. That missed our marks, but beat predicting no change between like cases. Against 36 measured valence offsets at insulators, HSE06 was 0.73 eV off on average (36% of their size), mostly too low. That missed our marks, but beat predicting no change between like cases. HSE06's isotropic hyperfine couplings were a median of 22% from 9 measured ones. That missed our marks, but beat predicting no change between like cases. This stack's HSE06 barrier for holes from amorphous InGaZnO₄ into amorphous Al₂O₃, as a mean over its interfaces, is 1.21 eV (127%) under one laboratory's measurement, and has the opposite sign, so which side's band edge is the higher is probably wrong here. A 4×4 k-mesh moved r²SCAN's formation energies of seven defects by up to 0.03 eV (about 1%) in a stack on Si that is 12 Å wide, and a Si vacancy's by 0.18 eV (about 5%) in one of 11 Å. The search for forms had one round unless the method says two, and it can miss a lower one, above all in a glass. After one round, a harder search put some charge over 0.1 eV lower in r²SCAN in 18 of 70 random defects, by 0.55 eV on average (19% of those formation energies) and up to 1.3. After two, a third round did so in 8 of 50 others, by 0.47 eV on average (23% of those formation energies) and up to 1.0. A state with fewer than two unpaired electrons had our DFT code's light search for lower electronic states, and its standard one lowered none of 180 such states. In 139 defects, VASP's r²SCAN levels on the same structures differed by 0.02 eV on average (0.8% of the first layer's HSE06 gap).", "notes": ["The clean stack has this site as it stands, so the formation energies are only those of charging or reshaping it.", "None of the other charges that were tried gave HSE06 a deep level in that range. This cell can't show a shallow level.", "In HSE06 the valence band of amorphous Al₂O₃ reaches into the gap of amorphous InGaZnO₄, to 0.45 eV, so a level or a Fermi level under that lies in that band."], "conventions": "Edges, levels and orbitals count from each functional's own valence edge of amorphous InGaZnO₄, where that layer comes nearest to the defect. A formation energy has the Fermi level there. Atoms keep their numbers in the clean stack. The near atoms' places count from the defect's centre, with z across the layers. Each is at its periodic image nearest that, so a bond may cross the cell's edge. An IAO charge is an atom's charge in our DFT code's intrinsic atomic orbitals.", "the_site_in_the_clean_stack_in_HSE06": {"atoms": [{"atom": "O110", "bonds_angstrom": ["In 2.099", "In 2.101", "In 2.123"], "bond_angles_degrees": [104.0, 118.1, 134.5], "iao_charge": -0.83}]}, "band_edges_eV": {"HSE06": {"amorphous InGaZnO₄": {"valence": 0.0, "conduction": 2.62}, "amorphous Al₂O₃": {"valence": 0.45, "conduction": 5.89}}, "HISS": {"amorphous InGaZnO₄": {"valence": 0.0, "conduction": 3.55}, "amorphous Al₂O₃": {"valence": 0.39, "conduction": 6.9}}, "TASK": {"amorphous InGaZnO₄": {"valence": 0.0, "conduction": 2.47}, "amorphous Al₂O₃": {"valence": 0.36, "conduction": 6.48}}, "r²SCAN": {"amorphous InGaZnO₄": {"valence": 0.0, "conduction": 1.51}, "amorphous Al₂O₃": {"valence": 0.43, "conduction": 4.8}}}, "lowest held charges as the Fermi level rises through the gap of amorphous InGaZnO₄": {"HSE06": ["0"], "HISS": ["0"], "TASK": ["0"], "r²SCAN": ["0"]}, "charge_states": [{"charge": "0", "formation_energy_eV": {"HSE06": 0.0, "HISS": 0.0, "r²SCAN": 0.0}, "in_HSE06": {"net_spin_moment_mu_B": 0, "atoms": [{"atom": "O110", "bonds_angstrom": {"In38": 2.098, "In21": 2.1, "In29": 2.123}, "bond_angles_degrees": [104.0, 118.1, 134.5], "iao_charge": -0.83, "iao_charge_in_the_clean_stack": -0.83}], "largest_move_of_a_host_atom_angstrom": {"within 5 Å": 0.01, "beyond": 0.01}, "included_correction_for_periodic_images_eV": 0.0, "near_atoms_angstrom": {"O110": [0.0, 0.0, 0.0], "In38": [-0.77, -0.68, 1.83], "In21": [1.59, -0.59, -1.24], "In29": [-0.69, 2.0, -0.14], "O104": [-1.36, 1.57, 1.97], "O261": [1.38, 2.61, 0.34], "O203": [1.69, 1.26, -2.3], "O132": [-2.86, -0.49, 1.22], "O72": [3.07, 0.25, 0.84], "O241": [1.27, -1.76, 2.42], "O224": [-1.15, -2.7, 1.47], "O195": [-2.01, -1.98, -1.69], "O263": [-2.91, 1.58, -0.51], "In24": [-3.19, -0.52, -0.88], "O237": [2.33, -2.51, -0.44], "O67": [0.83, -1.91, -2.8], "O231": [-1.03, 0.57, -3.42]}}, "change of HSE06's formation energy in a cell of twice the area, eV": 0.0}], "charges_tried_and_not_held": {"HSE06": {"+1": "the charge or a change of bonds went elsewhere in the stack"}, "r²SCAN": {"+2": "a hole lay in the stack's own filled states, wholly or in part", "+1": "the charge or a change of bonds went elsewhere in the stack"}}, "run_times": ["r²SCAN relaxation in our DFT code (270 atoms): 71 s on 16 vCPUs (AMD EPYC).", "search of the defect's forms with the learned potential PET-MAD, 2 runs (270 atoms): 150 to 208 s each on 16 vCPUs (AMD EPYC).", "r²SCAN single point with a search for lower states in our DFT code (270 atoms): 135 s on 16 vCPUs (AMD EPYC).", "r²SCAN rough single points on the proposed forms in our DFT code (270 atoms): 142 s on 16 vCPUs (Intel Xeon 6975P-C).", "r²SCAN relaxation in our DFT code, 5 runs (270 atoms): 12 to 40 s each on one H100.", "relaxations with a learned potential, and not DFT, 2 runs (270 atoms): 8 to 12 s each on one shared H100.", "r²SCAN single point with a search for lower states in our DFT code (270 atoms): 13 s on one H100.", "HSE06 relaxation in our DFT code (270 atoms): 19 s on one H200.", "HSE06 single point with a search for lower states in our DFT code (270 atoms): 35 s on one H200.", "HSE06 relaxation in our DFT code, 3 runs (270 to 540 atoms): 15 to 130 s each on one H100.", "HSE06 single point with a search for lower states in our DFT code (270 atoms): 39 s on one H100.", "HISS single point with a search for lower states in our DFT code, 2 runs (270 atoms): 56 to 63 s each on one H100.", "TASK single point with a search for lower states in our DFT code (270 atoms): 14 s on one H100.", "TASK single point with a search for lower states in our DFT code (270 atoms): 129 s on 16 vCPUs (AMD EPYC).", "HSE06 relaxation in our DFT code (540 atoms): 555 s on 60 vCPUs (Intel Xeon)."]}